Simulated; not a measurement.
{"formula": "PdF4", "space_group": "Fdd2", "property": "refractive index and optical absorption", "method": {"name": "r²SCAN by independent particles, moved to HSE06's gap, without excitons, local fields, phonons or spin–orbit coupling", "program": "dft", "known_error": "In our tests on 54 crystals with direct gaps over 1.2 eV, it missed the refractive index measured below the gap by 3% on average, while Abbe numbers were about a quarter too high, and absorption near the edge was often only half the measured."}, "notes": ["If this gap lies between the filled and the empty d levels of Pd, excitations within that shell can absorb light far below it.", "The onsets share the error of HSE06's gap. We have no test on such crystals, and in our tests on nine compounds of Pd, Pt or Ir without moments, none an oxide, fluoride or chloride, HSE06 missed the measured gap by 0.3 eV on average, either way.", "The remaining notes are on the crystal's structure and ground state.", "In our tests on compounds of Rh, Ir, Pd, Pt or Au with oxygen or a halogen, the gap in r²SCAN was typically 30 to 50% narrower than HSE06's, which may itself be too wide."], "caution": "Some of these results are doubtful; see the notes after them.", "values": {"refractive_index_at_long_wavelengths": 1.99, "electronic_permittivity": 3.97, "refractive_index_at_589_nm": 2.1, "refractive_index_at_589_nm_by_polarisation": {"along a": 2.15, "along b": 2.14, "along c": 2.01}, "birefringence_at_long_wavelengths": 0.091, "birefringence_at_589_nm": 0.136, "abbe_number": 9.6, "onset_of_direct_absorption_at_1_per_μm_eV": 3.0, "onset_above_band_gap_eV": 0.02, "onset_of_direct_absorption_at_10_per_μm_eV": 3.19, "direct_absorption_at_589_nm_per_μm": 0, "efficiency_of_an_ideal_solar_cell_0.5_μm_thick_by_direct_absorption_percent": 4.6}, "structure": {"cell": {"a": 9.159, "b": 9.426, "c": 5.793}, "sites": [["Pd", "8a", 0, 0, 0], ["F", "16b", 0.1132, 0.0894, 0.7807], ["F", "16b", 0.1144, 0.0915, 0.2589]], "relaxed_in": "r²SCAN", "starting_structure": "a calculated one from the Materials Project"}, "ground_state": {"method": "r²SCAN", "program": "dft", "energy_above_hull_meV_per_atom": 0, "magnetic_order": "none"}, "notes_on_the_results": {"notes": ["Every transition is moved up by 1.67 eV, which makes the least direct gap 2.98 eV, as in HSE06. That is also its band gap.", "The transition across r²SCAN's least direct gap, at Γ, is forbidden or nearly so: its Kane energy 2|p|²/m is under 0.01 eV. No transition at that point up to 3.0 eV higher has a mean Kane energy of 1 eV.", "Some polarisation reaches 1 per μm at 2.99 eV, and at 3.21 eV all of them do, a spread of 0.22 eV. By axis, it is first reached at 2.99 eV along a, 2.99 eV along b and 3.21 eV along c.", "Up to 10 eV, the mean ε₂, smoothed by 0.1 eV, has peaks of 3.2 at 3.5 eV and 11 at 6.8 eV.", "Sunlight (AM1.5G) offers 2.0 mA/cm² above the band gap of 2.98 eV, of which a film 500 nm thick on a mirror, with no reflection at its front, absorbs 1.9. With only the radiative loss of a perfect absorber with that gap, a film's efficiency would be 4.6%. That is as uncertain as the absorption near the edge.", "The shift exceeds the gap that it corrects, so the strength of the absorption near the edge is uncertain.", "The remaining notes are on the crystal's structure and ground state.", "The crystal's relaxation began in space group Cc with 10 atoms in the primitive cell, and ended within 0.03 Å of the higher symmetry of space group Fdd2."]}, "run_times": {"this_property": ["HSE06 single point with band energies (10 atoms, 5×5×5 k-mesh, bands at 7 k-points): 29 s on 16 vCPUs (AMD EPYC).", "r²SCAN single point with independent-particle optics, 2 runs (10 atoms, 5×5×5 k-mesh): 14 s (1 k-point for the optics, 24 empty bands) and 3.2 min (39 empty bands, k·p interpolation between the k-points) on 4 vCPUs (AMD EPYC).", "Together these used 21 vCPU-minutes."]}}